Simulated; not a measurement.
{"formula": "Al2GeS4", "space_group": "C2/m", "property": "elastic stiffness", "method": {"name": "r²SCAN, from the stresses under strains of about 1% with the atoms relaxed, at 0 K", "program": "dft", "known_error": "In our tests of r²SCAN on semiconductors and insulators without moments, the bulk modulus was typically 6% from the measured one (167 crystals), and the shear modulus 4%, mostly too high (57)."}, "notes": ["The constants are the independent ones, in Voigt's notation, with x along a and y in the plane of a and b.", "The first three moduli are a polycrystal's, as Hill's means of Reuss's and Voigt's bounds, and they give the sound speeds and the Debye temperature. The hydrostatic bulk modulus is a single crystal's, in the limit of zero pressure. The minimum conductivity is Cahill's estimate of what vibrations alone would carry in the same solid fully disordered, at high temperature, and isn't the crystal's.", "An elastically stable crystal can still have unstable vibrations."], "structure": {"cell": {"a": 13.606, "b": 3.571, "c": 6.025, "beta": 113.6}, "sites": [["Al", "4i", 0.264, 0, 0.2808], ["Ge", "2a", 0, 0, 0], ["S", "4i", 0.1384, 0, 0.4698], ["S", "4i", 0.3516, 0, 0.008]], "relaxed_in": "r²SCAN", "starting_structure": "a calculated one from the Alexandria database"}, "values": {"bulk_modulus_GPa": 69.4, "shear_modulus_GPa": 40.2, "young_modulus_GPa": 101, "poisson_ratio": 0.26, "elastically_stable": true, "elastic_constants_GPa": {"C11": 103, "C12": 44.6, "C13": 36.8, "C22": 146, "C23": 29.7, "C33": 163, "C44": 29.4, "C55": 39.9, "C66": 50.9, "C15": 6.0, "C25": -14.9, "C35": -9.8, "C46": -15.8}, "density_g_per_cm3": 3.15, "hydrostatic_bulk_modulus_GPa": 68.4, "bulk_modulus_bounds_GPa": [68.4, 70.4], "shear_modulus_bounds_GPa": [36.4, 44.1], "universal_anisotropy_index": 1.1, "bulk_over_shear_modulus": 1.72, "young_moduli_along_x_y_z_GPa": [80.9, 118, 146], "linear_compressibilities_along_x_y_z_per_TPa": [6.31, 4.28, 4.03], "longitudinal_sound_speed_km_per_s": 6.24, "transverse_sound_speed_km_per_s": 3.57, "mean_sound_speed_km_per_s": 3.97, "debye_temperature_K": 441, "minimum_lattice_thermal_conductivity_W_per_m_K": 1.0}, "ground_state": {"method": "r²SCAN", "program": "dft", "energy_above_hull_meV_per_atom": 96, "magnetic_order": "none"}, "notes_on_the_results": {"notes": ["The remaining notes are on the crystal's structure and ground state.", "At its size, the gap in r²SCAN is typically 20 to 40% too narrow, by our tests, and can be under half the real one."]}, "run_times": {"this_property": ["r²SCAN relaxation in a fixed cell for the elastic constants, 9 runs (7 atoms, 384 k-points): from 10 s (4 steps) to 29 s (5 steps) on 16 vCPUs (Intel Xeon), summing to 2.9 min."]}}